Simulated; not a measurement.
{"formula": "CeHg", "space_group": "Pm-3m", "property": "altermagnetism and spin splitting", "method": {"name": "r²SCAN", "program": "our DFT code", "known_error": "Its classing of a given order agreed with a second analysis for all 137 antiferromagnets in our tests, so it is as sure as the calculated order and structure."}, "notes": ["The values leave out spin–orbit coupling.", "The remaining notes are on the crystal's structure and ground state.", "A real form can lie above another if it is made at high pressure or temperature. DFT can also misrank two forms, as r²SCAN puts rutile above anatase, and hcp Co above bcc.", "r²SCAN leaves the 4f electron of trivalent Ce at the Fermi level, which can make an insulator a metal. A partly filled 4f shell has several states in r²SCAN, and a calculation can end in one that is up to 0.1 eV per atom above the lowest.", "r²SCAN can give a metal moments that are too large, or that the real one lacks, and can choose the wrong order."], "caution": "The crystal's structure or ground state is in some doubt; see the notes after the results.", "structure": {"cell": {"a": 3.855}, "sites": [["Ce", "1a", 0, 0, 0], ["Hg", "1b", 0.5, 0.5, 0.5]], "relaxed_in": "r²SCAN", "starting_structure": "a measured one from the Crystallography Open Database"}, "values": {"is_altermagnet": false, "largest_spin_moment_within_a_sphere_μB": 1.24}, "ground_state": {"method": "r²SCAN", "program": "our DFT code", "energy_above_hull_meV_per_atom": 69, "magnetic_order": "antiferromagnetic", "kind_of_order_is_decided_in_this_method": false}, "repeats": [{"of": "an analysis of altermagnetism", "report": ["VASP calculated it again in r²SCAN, from its magnetic order and with no atom moved. The largest moment in an atom's sphere is 1.12 μB, where it was 1.24.", "Spin symmetry: it isn't an altermagnet, since a translation takes one spin's atoms to the other's, which makes the two spins' bands the same at every k-point. None of the orders that the ground state searched is one.", "VASP made no search of its own for magnetic orders."], "run_times": {"this_calculation": ["VASP, r²SCAN single point (4 atoms, 75 k-points, spin-polarised, light settings): 6.3 min on 4 vCPUs (Intel Xeon).", "VASP, r²SCAN single point (4 atoms, 968 k-points, spin-polarised): 7.2 min on 16 vCPUs (AMD EPYC).", "Together these used 2.3 vCPU-hours."]}}], "notes_on_the_results": {"notes": ["In the calculated order, spins are opposed in 1/3 of the Ce–Ce pairs at 3.86 Å and in 2/3 at 5.45 Å. The real crystal's pattern can be another.", "It isn't an altermagnet, since a translation takes one spin's atoms to the other's, which makes the two spins' bands the same at every k-point. None of the orders that were searched is one.", "The remaining notes are on the crystal's structure and ground state.", "The crystal lies 69 meV per atom above another structure of this formula, one from the Materials Project in space group Pm-3m, which starts out like this one and relaxes to a lower minimum.", "The magnetic order is undecided, since the states that were compared may fill their orbitals differently.", "An earlier run with moments ended about 68 meV per atom below the ground state that is given, in a state of the electrons that the final runs didn't find again. So the crystal's energy is probably too high by about that, and the differences between its magnetic orders are in doubt.", "In its magnetic order, a distortion strains the crystal by up to 1.0%, which is averaged out in the structure that is given."]}}